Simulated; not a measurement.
{"series": "CH3CCHC*, on the clean faces of conductors", "what_changes": "the face", "about": "These values are gathered from the members' own records, and the series may have further members that aren't given here. A pair of members is compared in the methods that have both. The methods disagree on it if two put it in opposite orders, each by more than any stated margin, and it's otherwise too close to tell if one is within that margin. Signs are counted likewise. A percentage is null where the mean size is within the margin. Agreement between methods doesn't show that they're right.", "quantities": [{"quantity": "the energy of 4 CH4(g) → CH3CCHC* + 6 H2(g), in eV", "methods_and_checks": ["Plane-wave PAW DFT. rev-vdW-DF2 made the structures and vibrations, from starts that learned potentials proposed, and r²SCAN+rVV10, optB88-vdW and RPBE are single points on those structures. optB88-vdW is close kin to rev-vdW-DF2, so their agreement shows little, and RPBE has no dispersion, so it binds large fragments too weakly. A star marks what is adsorbed. Each fragment is alone in its cell on a clean face, where a film that grows is crowded and rough. Energies are electronic, with no zero-point energy unless they say so. Against 9 binding energies of H, O and small molecules on Ru, Rh and Ir, derived from measurements, the mean absolute error was 0.33 eV (29% of the mean size) in rev-vdW-DF2, 0.49 (43%) in r²SCAN+rVV10, 0.33 (29%) in optB88-vdW and 0.29 (25%) in RPBE. In rev-vdW-DF2, all of them were too strong. RPBE's error is mostly that of NH₃ and two alkanes, which it binds too weakly or not at all. In rev-vdW-DF2, 7 differences between them of over 0.2 eV (0.61 on average) were 25% off, and 100% had the right sign. So rev-vdW-DF2 missed our pass mark (0.2 eV and 25%, with differences under 50% off and 85% right in sign). Trends between faces are barely tested. No measured case had a halogen, a precursor or a large ligand, or was on Mo or a compound."], "members": [{"member": "Co(0001)", "rev-vdW-DF2": 4.0, "r²SCAN+rVV10": 4.82, "optB88-vdW": 4.08, "RPBE": 5.62}, {"member": "CoSi(100)", "rev-vdW-DF2": 4.12, "r²SCAN+rVV10": 4.52, "optB88-vdW": 4.18, "RPBE": 5.43}, {"member": "CoSi₂(110)", "rev-vdW-DF2": 4.17, "r²SCAN+rVV10": 4.62, "optB88-vdW": 4.15, "RPBE": 5.49}, {"member": "HfSi(210)", "rev-vdW-DF2": 3.62, "r²SCAN+rVV10": 4.13, "optB88-vdW": 3.64, "RPBE": 5.13}, {"member": "Ir(100)", "rev-vdW-DF2": 3.0, "r²SCAN+rVV10": 3.26, "optB88-vdW": 3.08, "RPBE": 4.43}, {"member": "IrAl(110)", "rev-vdW-DF2": 4.66, "r²SCAN+rVV10": 5.05, "optB88-vdW": 4.7, "RPBE": 5.77}, {"member": "Ni(111)", "rev-vdW-DF2": 4.13, "r²SCAN+rVV10": 4.68, "optB88-vdW": 4.19, "RPBE": 5.63}, {"member": "NiSi(010)", "rev-vdW-DF2": 3.53, "r²SCAN+rVV10": 3.82, "optB88-vdW": 3.53, "RPBE": 4.84}, {"member": "NiSi(111)", "rev-vdW-DF2": 3.79, "r²SCAN+rVV10": 4.11, "optB88-vdW": 3.76, "RPBE": 4.98}, {"member": "Ni₂Al₃(10-11)", "rev-vdW-DF2": 3.59, "r²SCAN+rVV10": 4.03, "optB88-vdW": 3.45, "RPBE": 4.56}, {"member": "Rh(100)", "rev-vdW-DF2": 3.35, "r²SCAN+rVV10": 3.59, "optB88-vdW": 3.43, "RPBE": 4.8}, {"member": "Rh(111)", "rev-vdW-DF2": 3.55, "r²SCAN+rVV10": 3.82, "optB88-vdW": 3.65, "RPBE": 5.02}, {"member": "Ru(10-11)", "rev-vdW-DF2": 2.57, "r²SCAN+rVV10": 2.85, "optB88-vdW": 2.74, "RPBE": 4.08}, {"member": "Ru(10-15)", "rev-vdW-DF2": 2.46, "r²SCAN+rVV10": 2.78, "optB88-vdW": 2.57, "RPBE": 3.86}, {"member": "ScSi(010)", "rev-vdW-DF2": 4.06, "r²SCAN+rVV10": 4.55, "optB88-vdW": 3.9, "RPBE": 5.17}, {"member": "θ-CuAl₂(001)", "note": "It moves an atom of the slab by 0.76 Å, so it doesn't simply lie on the face as that was cut.", "rev-vdW-DF2": 4.21, "r²SCAN+rVV10": 4.83, "optB88-vdW": 4.01, "RPBE": 5.11}, {"member": "θ-CuAl₂(101)", "rev-vdW-DF2": 4.58, "r²SCAN+rVV10": 5.09, "optB88-vdW": 4.49, "RPBE": 5.84}], "agreement": {"margin": 0.05, "all methods but RPBE": {"on_each_member's_sign": {"agree": 17, "disagree": 0}, "on_each_pair's_order": {"agree": 116, "disagree": 10, "too_close_to_tell": 10}}, "all methods": {"on_each_member's_sign": {"agree": 17, "disagree": 0}, "on_each_pair's_order": {"agree": 111, "disagree": 14, "too_close_to_tell": 11}}, "r²SCAN+rVV10 against rev-vdW-DF2": {"on_each_member's_sign": {"agree": 17, "disagree": 0}, "on_each_pair's_order": {"agree": 121, "disagree": 4, "too_close_to_tell": 11}, "mean_difference": 0.421, "mean_absolute_difference_as_percent_of_the_mean_size": 11.3, "mean_absolute_difference_in_changes_between_members_as_percent_of_their_mean_size": 24.1}, "optB88-vdW against rev-vdW-DF2": {"on_each_member's_sign": {"agree": 17, "disagree": 0}, "on_each_pair's_order": {"agree": 122, "disagree": 5, "too_close_to_tell": 9}, "mean_difference": 0.00941, "mean_absolute_difference_as_percent_of_the_mean_size": 2.3, "mean_absolute_difference_in_changes_between_members_as_percent_of_their_mean_size": 16.6}, "RPBE against rev-vdW-DF2": {"on_each_member's_sign": {"agree": 17, "disagree": 0}, "on_each_pair's_order": {"agree": 113, "disagree": 11, "too_close_to_tell": 12}, "mean_difference": 1.32, "mean_absolute_difference_as_percent_of_the_mean_size": 35.3, "mean_absolute_difference_in_changes_between_members_as_percent_of_their_mean_size": 32.8}}}]}